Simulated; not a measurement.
{"formula": "Ni9Ge4B2", "space_group": "I-42m", "property": "orbital make-up of the electronic states", "method": {"name": "r²SCAN, with Löwdin's projections of the states", "program": "our DFT code", "known_error": "In our tests on 61 crystals, our DFT code and VASP agreed within 0.05 eV on a centre and 1 point on a share nine times in ten, but another choice of orbitals often changes a share by 10 to 60% of itself, and typically moves a centre by 0.1 eV, or by 0.3 for an early metal's d and 0.7 for a metal's p."}, "notes": ["Our DFT code projects the states on free atoms' orbitals, made orthogonal by Löwdin's method, and our own script averages over energy, so counts and shares are approximate.", "A shell's centre is the mean energy of the middle 80% of its filled states, over all its element's atoms, and its marks are the means around their 10% and 90% points. Its count includes its share of the bonds, so a formally empty shell has one too.", "Energies are from the Fermi level, and states are counted down to −12 eV, or −17 for Ge 4s, Ge 4p and B 2p. A shell may have gaps between its marks, so its centre is a mean and needn't be a level. Weight in a distant band can pull a mark far out, and the centre too.", "Densities of states are of both spins, and are converged to about 5%, except beside narrow peaks and in dips. Those at the Fermi level are averaged over about 0.1 eV, so beside a steep edge they take in its tail.", "The rest of the states lies in shells that aren't named, such as most elements' outer s, or in no orbital, as between the atoms. Most metals' empty p shells aren't projected on, so their neighbours' counts and shares take in part of that weight."], "values": {"filled_shells": {"Ni 3d": {"electrons_per_atom": 8.9, "centre_eV": -2.45, "lower_mark_eV": -4.6, "upper_mark_eV": -1.0}, "Ge 4s": {"electrons_per_atom": 1.5, "centre_eV": -9.83, "lower_mark_eV": -11.9, "upper_mark_eV": -4.7}, "Ge 4p": {"electrons_per_atom": 3.0, "centre_eV": -4.61, "lower_mark_eV": -7.9, "upper_mark_eV": -1.6}, "B 2p": {"electrons_per_atom": 2.7, "centre_eV": -5.45, "lower_mark_eV": -9.4, "upper_mark_eV": -2.1}}, "states_at_the_fermi_level_per_eV_per_atom": 0.37, "mean_states_per_eV_per_atom_in_ranges_from_the_fermi_level": {"−1.5 to 0 eV": 0.86, "−0.3 to 0 eV": 0.39, "0 to 0.3 eV": 0.29, "0 to 1.5 eV": 0.32}, "shares_at_the_fermi_level_percent": {"Ni 3d": 68, "Ge 4p": 18, "B 2p": 6, "Ge 4s": 3, "the rest": 5}, "states_at_the_fermi_level_per_eV_per_atom_of_its_element": {"Ni 3d": 0.42, "Ge 4s": 0.04, "Ge 4p": 0.25, "B 2p": 0.18}}, "structure": {"cell": {"a": 8.724, "c": 4.285}, "sites": [["Ni", "2a", 0, 0, 0], ["Ni", "16j", 0.0773, 0.3024, 0.2485], ["Ge", "8i", 0.1544, 0.1544, 0.7081], ["B", "4c", 0, 0.5, 0]], "relaxed_in": "r²SCAN", "starting_structure": "a calculated one, made by putting other elements into a structure from the Materials Project or the Crystallography Open Database and relaxing it with the learned potential PET-OMat"}, "ground_state": {"method": "r²SCAN", "program": "our DFT code", "energy_above_hull_meV_per_atom": 11, "magnetic_order": "none"}, "notes_on_the_results": {"notes": ["Within 1.5 eV of the Fermi level the density of states, per eV and atom and averaged over about 0.1 eV, is highest (2.29) at the lower end of that range. Within 1.5 eV of the Fermi level it is lowest (0.25) at +0.25 eV."]}, "run_times": {"this_property": ["Our DFT code, r²SCAN single point with density of states (15 atoms, 9×9×9 k-mesh, 17×17×17 k-mesh for the density of states): 2.7 min on 16 vCPUs (Intel Xeon)."]}}